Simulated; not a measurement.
{"formula": "Rb3Pr3P4S16", "space_group": "P-1", "property": "point defect", "of": {"defect": "Fe on Pr's site", "site_is_one_of": [["Pr", "2i", 0.2462, 0.4685, 0.9978], ["Pr", "2i", 0.2571, 0.7193, 0.2644], ["Pr", "2i", 0.2681, 0.9836, 0.5254]]}, "method": {"name": "r²SCAN+rVV10 supercell at one k-point, searched from several starting structures in PBEsol, corrected for its size, and set against HSE06's band edges", "program": "VASP 6.6.1, with our DFT code for the band edges and the permittivity, and pydefect 0.10.1 for the correction", "known_error": "Twenty-nine levels of Ti to Cu, nearly all in tetrahedral semiconductors, were 0.2 eV from measured ones on average, but both in gaps of over 3.5 eV were 0.8 too high; formation energies were 0.5 eV off for Schottky and Frenkel pairs, nearly all in halides, and a like calculation of neutral oxygen vacancies was 0.8 eV off."}, "notes": ["Charges from +3 to −3 were calculated, in a supercell of 104 atoms whose images lie 12.8 Å apart. There, at one mean-value k-point, away from Γ, VASP relaxed 37 defect structures with PBEsol, and then, with r²SCAN+rVV10, the best at each charge that the defect held. A relaxation stops, often at its first step in the second functional, once it is predicted to gain under 4 meV more in the first or 8 meV in the second, and that gain is counted. One that runs out of steps may have up to 50 meV left. The size correction (after Kumagai and Oba) uses a static permittivity of 6.2 to 9.6 by axis.", "Only the nearest neighbours are listed, so longer bonds may be left out.", "The remaining notes are on the crystal's structure and ground state.", "Pr is calculated as trivalent, with its 4f electrons held in the core, so their moment and levels are left out. Its PAW file is pslibrary's, regenerated with an added f projector that was set by agreement with VASP.", "The gap in r²SCAN+rVV10 is usually too narrow, but the 4f levels that are left out, above all Pr's and Tb's, can really lie inside a wide gap, and make the real one narrower still."], "caution": "Some of these results are doubtful; see the notes after them.", "structure": {"cell": {"a": 9.267, "b": 10.505, "c": 14.499, "alpha": 83.52, "beta": 87.93, "gamma": 80.34}, "sites": [["Rb", "2i", 0.1105, 0.1901, 0.2537], ["Rb", "2i", 0.231, 0.4207, 0.6492], ["Rb", "2i", 0.2934, 0.9181, 0.923], ["Pr", "2i", 0.2462, 0.4685, 0.9978], ["Pr", "2i", 0.2571, 0.7193, 0.2644], ["Pr", "2i", 0.2681, 0.9836, 0.5254], ["P", "2i", 0.0329, 0.2791, 0.9021], ["P", "2i", 0.0528, 0.7465, 0.489], ["P", "2i", 0.4944, 0.4281, 0.1848], ["P", "2i", 0.4928, 0.0647, 0.6853], ["S", "2i", 0.0011, 0.6839, 0.9612], ["S", "2i", 0.0589, 0.9133, 0.3959], ["S", "2i", 0.0581, 0.876, 0.1244], ["S", "2i", 0.0752, 0.5581, 0.1751], ["S", "2i", 0.1279, 0.5891, 0.4228], ["S", "2i", 0.1569, 0.2522, 0.4667], ["S", "2i", 0.1799, 0.747, 0.6011], ["S", "2i", 0.252, 0.2593, 0.883], ["S", "2i", 0.2732, 0.0803, 0.7038], ["S", "2i", 0.2862, 0.6311, 0.8281], ["S", "2i", 0.3957, 0.9414, 0.1949], ["S", "2i", 0.3943, 0.2885, 0.1389], ["S", "2i", 0.43, 0.4662, 0.314], ["S", "2i", 0.4436, 0.6016, 0.0959], ["S", "2i", 0.4476, 0.1016, 0.3789], ["S", "2i", 0.4511, 0.7852, 0.4058]], "relaxed_in": "r²SCAN+rVV10", "starting_structure": "a measured one from the Crystallography Open Database"}, "values": {"stable_charges": null, "transition_levels": null, "formation_energy_with_fermi_level_at_valence_band_top_eV": null, "formation_energy_with_fermi_level_in_mid_gap_eV": null}, "ground_state": {"method": "r²SCAN+rVV10", "program": "our DFT code", "energy_above_hull_meV_per_atom": 0, "magnetic_order_without_4f_moments": "none"}, "notes_on_the_results": {"notes": ["The band edges are HSE06's, by our DFT code, 3.3 eV apart. Aligned by the mean electrostatic potential, HSE06's valence-band top lies 0.41 eV below r²SCAN+rVV10's, and its conduction-band bottom 0.28 eV above r²SCAN+rVV10's, whose gap is 2.58 eV with the supercell's settings. The 4f electrons of Pr are held in the core, so any band edge, level or trapping that they would bring is left out. Unless it is said below, a deep level stays put while those edges move, so its depth changes by that edge's shift.", "The defect's levels aren't settled, since at a charge of +3, +1, −1 and −3 a run didn't finish or didn't settle.", "The study goes on without counting those runs of the defect, so none of the numbers below is settled. That leaves no calculated state at a charge of −3, though one there may be stable. It may lie far lower, so any formation energy below may be far too high, and any charge beyond those that were calculated is a guess. As the Fermi level rises through the gap, the defect's charge goes from +2 to 0, then −1, then −2. (+2/0) lies 0.16 eV above the valence-band top and 3.11 eV below the conduction-band bottom. It takes more than one electron at once (negative U), and there the charge +1 lies 0.64 eV higher. (0/−1) lies 1.35 eV above the valence-band top and 1.92 eV below the conduction-band bottom. (−1/−2) lies 3.20 eV above the valence-band top and 0.07 eV below the conduction-band bottom.", "At a charge of −1, with four unpaired electrons and 92% of the atoms' spin on one Fe, it has 6 S at 2.40 to 2.96 Å and 1 P at 3.57 Å, where Pr had 8 S at 2.85 to 3.14 Å and 1 P at 3.45 Å (of which 2 S are now 4.01 to 4.32 Å away), and lies 0.4 Å off the site, and 4 S atoms have moved 0.6 to 0.8 Å off their sites. At a charge of −2, with three unpaired electrons and 95% of the atoms' spin on one Fe, it has 5 S at 2.34 to 2.77 Å and 1 P at 3.63 Å, where Pr had 8 S at 2.85 to 3.14 Å and 1 P at 3.45 Å (of which 3 S are now 3.36 to 4.09 Å away), and 3 S atoms have moved 0.7 to 0.9 Å off their sites. At a charge of 0, with five unpaired electrons and 84% of the atoms' spin on one Fe, it has 6 S at 2.39 to 2.80 Å, where Pr had 8 S at 2.85 to 3.14 Å and 1 P at 3.45 Å (of which 1 P is now 3.69 Å away and 2 S are now 4.15 to 4.31 Å away), and lies 0.5 Å off the site, and 3 S atoms have moved 0.7 to 0.9 Å off their sites. At a charge of +2, with one unpaired electron and 88% of the atoms' spin on one Fe, it has 6 S at 2.25 to 2.39 Å and 1 P at 3.29 Å, where Pr had 8 S at 2.85 to 3.14 Å and 1 P at 3.45 Å (of which 2 S are now 3.59 to 4.48 Å away), and lies 1.1 Å off the site, and one S atom has moved 1.7 Å towards the defect's site, and two S have formed a bond of 2.04 Å.", "Formation energy, not settled: 0.47 eV with the Fermi level in mid-gap (0.43 eV at the valence-band top and −1.23 eV at the conduction-band bottom), under the conditions of growth that favour the defect most, with chemical potentials, counted from the elements at 0 K, of −1.08 eV for Fe and −6.13 eV for Pr, in equilibrium with solid PrPS₄ from the Materials Project, solid FeS₂ from the Materials Project, solid FePS from our own calculations and solid Rb₂P₂S₆ from the Materials Project. Where the energy is below zero, the defect would form until it had moved the Fermi level.", "At a charge of 0 the defect can capture an electron from the conduction-band bottom, which frees 1.92 eV. Its luminescence isn't settled, since its levels aren't, so these numbers are only for information. The atoms then move, by 5.1 amu^½ Å in mass-weighted distance, and give 0.39 eV to phonons, so the emission peaks at 1.54 eV. Of that relaxation, 0.16 eV is the correction for the cell's size, mostly for the ions' polarisation beyond it. The motion and its forces are only those within the cell. By the forces that set off that motion, the phonons' mean energy is 37 meV, and so the Huang–Rhys factor is 10. That makes the band 0.28 eV wide at half its height in the cold, and 0.36 eV at 300 K. The two states' parabolas cross 1.5 eV up, which is the classical barrier to capture without light. Any error in HSE06's gap passes into these energies.", "At a charge of +3, +1, −1 and −3 at least one starting structure didn't settle, or rearranged the whole cell, and is left out. It didn't settle on every site, so a lower one may have been missed. Where Fe has a partly filled d or f shell, its levels are less sure, since r²SCAN misplaces such a shell. The spin isn't settled, since with three unpaired electrons the charge of +2 lies only about 0.01 eV higher than with one. That near the valence-band top, and at so high a charge, (+2/0) may not lie in the gap at all, given the error of the correction for the cell's size. That near the conduction-band bottom, and at so high a charge, (−1/−2) may not lie in the gap at all, given the error of the correction for the cell's size. (+2/0) lies inside r²SCAN+rVV10's own valence band, and is in the gap only if it really stays put while that edge moves to HSE06's."]}, "run_times": {"this_property": ["Our DFT code, r²SCAN single point, 2 runs (52 atoms): 21 s (8 k-points) and 33 s (32 k-points) on 16 vCPUs (Intel Xeon).", "Our DFT code, r²SCAN single point with band energies, 4 runs (52 atoms): from 17 s (18 k-points, bands at 4 k-points) to 90 s (8 k-points, bands at 41 k-points) on 16 vCPUs (Intel Xeon), summing to 3.5 min.", "Our DFT code, HSE06 single point with band energies (52 atoms, 4 k-points, bands at 3 k-points): 13 min on 32 vCPUs (Intel Xeon).", "Our DFT code, r²SCAN DFPT Γ-point phonons, permittivity and Born charges with their ground state (52 atoms, 12 k-points, 16-point k-mesh for the field's response in a reduced basis): 2.4 h on 16 vCPUs (AMD EPYC).", "pydefect, finite-size charge corrections, 30 runs: 2 to 3 s each on 4 vCPUs, summing to 75 s.", "Its runs, timed or not, include those on the perfect crystal, and any on an element, but not those behind its hull of competing phases."]}}